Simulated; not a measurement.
{"formula": "SbAsSe3", "space_group": "P2_1/m", "property": "relaxed structure and formation energy", "method": {"name": "r²SCAN+rVV10", "program": "dft", "known_error": "On layered crystals in our tests, it missed measured formation enthalpies by 0.08 eV per atom and volumes by 1.9% on average. Its competing phases and elements may have used any of our builds. Put on one zero, their energies agreed within 0.13 meV per atom in nine of ten, but about one magnetic run in fifty ended in another state."}, "notes": ["A learned potential took the relaxation's first steps, and DFT finished it. No distortion of lower symmetry was looked for, except any that an order of spins or orbitals brings, so the crystal may be unstable against one.", "The values with spin–orbit coupling rest on a further run, with no atom moved. All the others leave it out.", "The hull is built from a list of measured and predicted phases of these elements, in the same method. Most of those were relaxed by a learned potential and then loosely by DFT, which in a few left the potential's cell as it was.", "A label such as Se1 counts that element's sites, in the structure's order.", "The formation energy is relative to rhombohedral Sb, grey As and trigonal Se."], "caution": "Some of these results are doubtful; see the notes after them.", "structure": {"cell": {"a": 6.014, "b": 3.999, "c": 10.818, "beta": 87.35}, "sites": [["Sb", "2e", 0.2708, 0.25, 0.4328], ["As", "2e", 1.0042, 0.25, 0.8567], ["Se", "2e", 0.625, 0.25, 0.7427], ["Se", "2e", 0.764, 0.25, 1.0446], ["Se", "2e", 0.8611, 0.25, 0.3755]], "relaxed_in": "r²SCAN+rVV10", "before_relaxation": {"source": "a calculated one from the Alexandria database", "space_group": "P2_1/m", "cell": {"a": 7.319, "b": 4.095, "c": 10.916, "beta": 109.47}, "sites": [["Sb", "2e", 0.2282, 0.25, 0.4954], ["As", "2e", 0.9976, 0.25, 0.8571], ["Se", "2e", 0.6756, 0.25, 0.6629], ["Se", "2e", 0.7971, 0.25, 0.998], ["Se", "2e", 0.8562, 0.25, 0.3411]]}}, "values": {"formation_energy_eV_per_atom": -0.111, "energy_above_hull_meV_per_atom": 102, "cohesive_energy_eV_per_atom": 2.9, "band_gap_eV": 0.34, "gap_is_direct": false, "least_direct_gap_eV": 0.52, "density_g_per_cm3": 5.54, "volume_Å3_per_atom": 25.99, "magnetic_order": "none", "formation_energy_with_spin_orbit_eV_per_atom": -0.106, "band_gap_with_spin_orbit_eV": 0.32, "least_direct_gap_with_spin_orbit_eV": 0.51, "dimensions_of_bonding": 2, "is_polar": false, "nearest_neighbours_Å": {"As–Se": 2.44, "Sb–Se": 2.57}, "neighbours": {"Sb": "5 Se (1 at 2.57, 2 at 2.81 and 2 at 2.96 Å) [SbSe₅ square pyramid]", "As": "4 Se (1 at 2.44, 1 at 2.64 and 2 at 2.69 Å)", "Se1": "1 As at 2.64 Å and 2 Sb at 2.81 Å", "Se2": "3 As (1 at 2.44 and 2 at 2.69 Å)", "Se3": "3 Sb (1 at 2.57 and 2 at 2.96 Å)"}, "shortest_distances_of_other_pairs_Å": {"Sb–Sb": 3.75}, "lowest_mixture_of_other_formulas": [{"formula": "As2Se3", "space_group": "P2_1/c", "share_of_atoms": 0.5, "formation_energy_eV_per_atom": -0.137, "structure_is_from": "the Materials Project"}, {"formula": "Sb2Se3", "space_group": "Pnma", "share_of_atoms": 0.5, "formation_energy_eV_per_atom": -0.289, "structure_is_from": "the Materials Project"}], "energy_above_that_mixture_meV_per_atom": 102}, "notes_on_the_results": {"notes": ["With a gap as narrow as this crystal's, r²SCAN+rVV10 can put the wrong valley lowest, as it does in Ge.", "The crystal's relaxation moved far from the starting structure.", "Through its 5 Se, Sb shares edges with 4 Sb, and corners with 2 As. Through its 4 Se, As shares edges with 2 As, and corners with 2 Sb and 2 As (As–Se–As 96°).", "The strongest bonds, judged by their lengths, form layers, and the shortest contact between those is Sb–Se at 3.58 Å.", "Another structure of this formula, one from Alexandria in space group Pnma, lies 88 meV per atom below the crystal. That structure has a formation energy of −0.199 eV per atom and 25.9 Å³ per atom, and is listed with 20 atoms in its primitive cell. On its own mesh of k-points, that structure's gap is 0.8 eV in r²SCAN+rVV10 (a full calculation, which looks between those k-points, may find it up to 1 eV narrower, or closed).", "No moments survive from a start with parallel spins.", "The band gap is indirect, from a point near k = (0.34, 0.1, −0.41) to the zone-boundary point k = (0.5, 0, 0). The least direct gap lies at a point near k = (0.47, 0.14, 0.48). Here k is in the reciprocal axes of the conventional cell.", "In r²SCAN+rVV10, a gap as narrow as this crystal's is often half the real one, or less."]}, "run_times": {"relaxation_and_ground_state": ["The learned potential PET-MAD, first guess at the structure, which DFT may not use (10 atoms): 10 s on 4 vCPUs (Intel Xeon).", "r²SCAN+rVV10 single point, 2 runs (10 atoms): 12 s (48 k-points) and 23 s (36 k-points, spin-polarised) on 4 vCPUs (AMD EPYC).", "r²SCAN+rVV10 relaxation, 3 runs (10 atoms): from 9 s (144 k-points, 2 steps) to 32 s (60 k-points, 17 steps) on 16 vCPUs (AMD EPYC), summing to 57 s.", "r²SCAN+rVV10 single point with band energies, 3 runs (10 atoms, 100 k-points): from 6 s (bands at 30 k-points) to 10 s (bands at 45 k-points) on 16 vCPUs (AMD EPYC), summing to 26 s.", "r²SCAN+rVV10 single point with band energies (10 atoms, 100 k-points, bands at 15 k-points): 14 s on 4 vCPUs (AMD EPYC).", "r²SCAN+rVV10+SOC single point with band energies (10 atoms, 48 k-points, bands at 15 k-points): 11 s on 16 vCPUs (AMD EPYC).", "Together these used 29 vCPU-minutes."]}}